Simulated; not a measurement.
{"material": "amorphous SiO₂/largely crystalline HfO₂ with an oxide layer of 50% Ac and 50% Ge", "family": "dipole layers between amorphous silica and largely crystalline hafnia", "design": {"dopant": "Ge", "codopant": "Ac", "share": 50}, "added_cations_1e14_per_cm2": {"Ac": 3.63, "Ge": 3.63}, "method": "Learned potentials made this structure. NEP89 quenched the two films, and PET-MAD relaxed them, and then, with every mass set to 25 u, melted the middle of the stack at 5000 K, held it at 3200 K for 4.5 ps, cooled it to 1400 K in 9 ps and then to 100 K, and relaxed it. r²SCAN at 500 eV (PAW, Γ point, dipole correction) then relaxed it for up to 12 steps, towards 0.12 eV/Å. Atoms tagged 0 stayed where the potentials put them, and those tagged 2 moved as one body. The undoped stacks' and crystalline oxides' values were calculated beforehand in the DFT code, with the same PAW files. A threshold shift is the vacuum step of a blank, which is the same stack with a layer of HfO₂, less this stack's.", "check_against_measurements": "This method missed its check: for six elements, differences between mean shifts were 0.32 V off, where 0.25 was allowed and predicting no change gives 0.44. That supports a large change's direction, and not its size. The other quantities are unchecked. No measured shift was compared for Ac. No measured shift was compared for Ge.", "limits": "There is no silicon channel, gate metal or fixed charge, and the layer was put at the interface by hand. The potentials have no explicit long-range electrostatics. PET-MAD's energies favour large dipoles more than r²SCAN's do, so it probably exaggerates differences between layers. The slab's free faces can set its gap. The melt's height is fixed by an assumed volume for each oxide, which the added thickness mostly repeats.", "note": "This is one small glass. Its step scatters from glass to glass by 0.6 to 1.2 V, depending on the layer, so only the mean of many is a prediction. A state's shares are as the DFT code divides it among the atoms, and another division would give other shares.", "zero_of_the_shifts": "The blank only adds HfO₂ to HfO₂, which should shift nothing, yet its vacuum step lies 0.26 ± 0.05 V from that of the stack with no layer, for an unknown cause. So the zero of these shifts is unsure by about that much, and those from the blank were mostly more negative than the measured ones.", "threshold_shift_of_all_cells_V": {"mean": -0.442, "standard_error": 0.082, "cells": 124, "mean_from_the_stack_with_no_layer": -0.177}, "r2SCAN": {"vacuum_step_hafnia_less_silica_eV": -1.863, "slab_gap_eV": 4.09, "highest_filled_state_shares": {"O": 0.94, "Si": 0.03, "Hf": 0.0, "Ac": 0.02, "Ge": 0.0}, "lowest_empty_state_shares": {"O": 0.39, "Si": 0.0, "Hf": 0.61, "Ac": 0.0, "Ge": 0.0}, "threshold_shift_V": 0.186, "largest_force_left_eV_per_angstrom": 0.078, "dopants": {"Ac": {"effective_coordination_number": 6.06, "oxygen_bond_angstrom": 2.554, "share_of_its_oxygens_on_Si": 0.05, "share_of_its_oxygens_on_Hf": 0.82}, "Ge": {"effective_coordination_number": 3.91, "oxygen_bond_angstrom": 1.755, "share_of_its_oxygens_on_Si": 0.36, "share_of_its_oxygens_on_Hf": 0.36}}, "Si_O_Si_bridges": 44, "oxygens_on_one_Si": 8, "O_O_bonds": 0}, "structure_from_the_learned_potentials": {"cell_angstrom": [10.5, 10.5, 30.0], "elements": "O O O O Si O O Si Si Si O O Si O O O O Si Si O O O O O Si Si O Si O O O O O Si Si Si O Si Si Si Si O O O O O O Si O O O O O O O O O O Si Si Si O O Si O O Si O O O Si O O O Hf O O Hf O O O Hf O O Hf O Hf Hf O O O O Hf Hf Hf O O O Hf Hf O O O O O O O Hf Hf Hf Hf O O Hf Hf O O O O Hf O O Hf Hf O Hf O Hf O O O Hf O O O O O O Hf O O O O O O O Ac Ge O O O Ac Ge O O O O O O O O Ac Ge Ge Ac O", "tags": "0100101111100111011011101001101010000000011100100110101000010000011011102121121212222122211211122112222222111111122211111211211212121212222212111111111111111111111111", "positions_angstrom": [[6.782, 2.084, 7.663], [8.965, 8.456, 10.799], [2.41, 1.189, 8.46], [6.141, 0.869, 5.423], [1.174, 7.349, 12.053], [6.708, 7.78, 6.691], [4.451, 8.438, 11.066], [9.575, 2.436, 11.245], [10.234, 5.272, 9.983], [5.304, 7.07, 11.099], [5.582, 3.553, 11.809], [4.824, 8.987, 5.544], [7.979, 6.825, 7.11], [4.158, 4.582, 14.062], [4.55, 5.914, 10.273], [0.755, 6.312, 10.807], [10.348, 5.186, 8.345], [2.984, 1.823, 9.901], [8.21, 7.298, 9.978], [9.706, 1.882, 8.065], [3.787, 3.26, 9.679], [6.746, 10.284, 17.183], [8.746, 5.822, 10.357], [5.014, 4.557, 7.86], [6.49, 2.2, 11.425], [10.426, 5.354, 6.73], [1.465, 5.712, 6.278], [1.52, 2.144, 12.676], [2.411, 9.152, 9.274], [2.702, 5.34, 8.555], [10.253, 3.749, 10.56], [10.083, 3.88, 6.173], [10.38, 2.094, 12.631], [9.359, 0.531, 8.9], [7.016, 2.098, 6.05], [4.957, 0.007, 6.151], [5.346, 5.989, 5.601], [6.513, 0.741, 8.52], [1.21, 9.049, 8.183], [5.143, 7.518, 6.211], [9.977, 2.309, 6.519], [7.886, 7.399, 13.054], [8.508, 9.958, 12.856], [2.262, 0.904, 13.468], [9.336, 6.486, 6.234], [7.905, 10.429, 8.538], [3.605, 0.433, 10.633], [2.366, 6.455, 7.428], [0.948, 1.643, 6.184], [6.194, 1.136, 12.607], [6.212, 1.403, 10.017], [7.331, 5.355, 7.299], [10.47, 5.064, 14.839], [8.602, 1.874, 5.71], [1.857, 3.427, 13.595], [1.222, 7.476, 7.974], [6.362, 3.542, 5.65], [3.753, 7.246, 7.074], [2.174, 0.802, 6.864], [3.13, 9.352, 10.687], [5.979, 4.816, 6.58], [10.334, 9.829, 8.459], [5.356, 10.391, 7.749], [4.13, 4.898, 9.176], [1.809, 9.721, 6.836], [2.009, 8.704, 11.687], [5.466, 4.689, 12.982], [3.577, 0.885, 6.044], [9.582, 1.042, 10.407], [6.529, 4.242, 14.202], [8.907, 8.443, 12.431], [8.545, 7.534, 8.429], [7.662, 5.607, 22.75], [2.764, 4.032, 19.716], [2.41, 6.726, 23.047], [2.383, 6.872, 20.908], [8.232, 4.776, 19.884], [9.412, 1.475, 23.048], [9.464, 0.838, 17.111], [7.66, 8.134, 22.558], [8.784, 8.79, 15.855], [4.16, 4.143, 24.147], [4.152, 2.886, 22.564], [5.91, 8.099, 24.51], [2.41, 1.478, 23.048], [4.642, 9.343, 18.319], [5.912, 6.725, 23.042], [4.16, 9.392, 24.145], [2.413, 5.292, 24.577], [0.198, 9.856, 19.44], [3.85, 6.748, 18.746], [0.657, 8.133, 22.561], [5.286, 9.104, 16.313], [9.383, 0.807, 19.147], [4.181, 2.753, 20.418], [5.914, 5.291, 24.571], [0.658, 2.884, 22.566], [5.907, 6.908, 20.838], [6.037, 0.306, 19.16], [5.911, 1.476, 23.047], [9.411, 2.848, 24.519], [2.408, 8.1, 24.516], [5.91, 0.04, 24.573], [2.412, 0.042, 24.575], [4.16, 0.361, 22.755], [7.66, 2.883, 22.563], [7.793, 7.323, 18.729], [9.393, 6.051, 18.912], [7.442, 3.11, 20.484], [0.885, 3.068, 20.421], [0.869, 8.252, 20.451], [0.566, 2.066, 18.738], [2.595, 9.352, 20.248], [0.66, 9.388, 24.146], [7.661, 9.388, 24.144], [9.411, 0.038, 24.575], [5.67, 4.046, 20.143], [0.742, 7.159, 18.702], [2.37, 1.754, 20.914], [1.881, 5.141, 14.517], [0.406, 4.714, 19.363], [7.661, 0.358, 22.757], [4.145, 8.103, 20.305], [2.174, 5.661, 18.6], [9.41, 8.097, 24.513], [7.492, 8.213, 20.492], [2.044, 6.502, 13.132], [7.662, 4.142, 24.143], [5.932, 1.596, 20.948], [9.41, 5.291, 24.573], [4.597, 1.926, 14.978], [0.661, 4.14, 24.15], [5.363, 4.006, 16.838], [5.91, 2.851, 24.515], [7.974, 9.999, 19.717], [0.661, 0.357, 22.755], [0.663, 5.606, 22.757], [2.409, 2.85, 24.52], [9.413, 6.724, 23.044], [4.152, 8.136, 22.561], [9.465, 2.046, 20.839], [4.16, 5.609, 22.756], [4.372, 1.505, 18.867], [5.738, 9.401, 20.588], [6.065, 9.562, 14.523], [2.051, 5.054, 16.685], [10.376, 3.237, 16.439], [7.121, 0.139, 13.668], [1.931, 2.196, 11.108], [9.445, 7.27, 20.829], [6.641, 7.388, 10.296], [2.38, 0.26, 18.242], [5.147, 3.564, 15.24], [1.911, 1.804, 16.184], [5.513, 6.232, 12.501], [7.93, 1.055, 14.959], [8.01, 2.752, 11.523], [8.936, 5.189, 17.188], [5.916, 7.264, 16.319], [7.554, 1.915, 18.893], [10.392, 7.931, 12.882], [5.99, 5.68, 18.338], [8.289, 10.376, 16.237], [3.027, 1.076, 15.046], [8.165, 6.611, 15.18], [3.446, 10.055, 15.869]]}, "structure_after_r2SCAN": {"cell_angstrom": [10.5, 10.5, 30.0], "elements": "O O O O Si O O Si Si Si O O Si O O O O Si Si O O O O O Si Si O Si O O O O O Si Si Si O Si Si Si Si O O O O O O Si O O O O O O O O O O Si Si Si O O Si O O Si O O O Si O O O Hf O O Hf O O O Hf O O Hf O Hf Hf O O O O Hf Hf Hf O O O Hf Hf O O O O O O O Hf Hf Hf Hf O O Hf Hf O O O O Hf O O Hf Hf O Hf O Hf O O O Hf O O O O O O Hf O O O O O O O Ac Ge O O O Ac Ge O O O O O O O O Ac Ge Ge Ac O", "tags": "0100101111100111011011101001101010000000011100100110101000010000011011102121121212222122211211122112222222111111122211111211211212121212222212111111111111111111111111", "positions_angstrom": [[6.782, 2.084, 7.663], [9.009, 8.532, 10.712], [2.41, 1.189, 8.46], [6.141, 0.869, 5.423], [1.158, 7.399, 12.022], [6.708, 7.78, 6.691], [4.427, 8.456, 11.069], [9.585, 2.47, 11.208], [10.226, 5.31, 9.979], [5.315, 7.112, 11.065], [5.599, 3.618, 11.69], [4.824, 8.987, 5.544], [7.979, 6.825, 7.11], [4.145, 4.581, 13.926], [4.567, 5.959, 10.221], [0.747, 6.362, 10.775], [10.348, 5.186, 8.345], [2.985, 1.829, 9.885], [8.211, 7.344, 9.978], [9.706, 1.882, 8.065], [3.778, 3.272, 9.678], [6.876, 10.162, 17.034], [8.741, 5.866, 10.371], [5.014, 4.557, 7.86], [6.507, 2.262, 11.362], [10.426, 5.354, 6.73], [1.465, 5.712, 6.278], [1.504, 2.107, 12.618], [2.438, 9.156, 9.243], [2.702, 5.34, 8.555], [10.274, 3.794, 10.559], [10.083, 3.88, 6.173], [10.365, 2.108, 12.595], [9.359, 0.531, 8.9], [7.016, 2.098, 6.05], [4.957, 0.007, 6.151], [5.346, 5.989, 5.601], [6.513, 0.741, 8.52], [1.21, 9.049, 8.183], [5.143, 7.518, 6.211], [9.977, 2.309, 6.519], [7.833, 7.532, 12.876], [8.562, 10.087, 12.727], [2.222, 0.83, 13.358], [9.336, 6.486, 6.234], [7.905, 10.429, 8.538], [3.612, 0.45, 10.618], [2.366, 6.455, 7.428], [0.948, 1.643, 6.184], [6.24, 1.242, 12.576], [6.196, 1.412, 9.995], [7.331, 5.355, 7.299], [10.512, 5.034, 14.696], [8.602, 1.874, 5.71], [1.893, 3.368, 13.535], [1.222, 7.476, 7.974], [6.362, 3.542, 5.65], [3.753, 7.246, 7.074], [2.174, 0.802, 6.864], [3.124, 9.377, 10.67], [5.979, 4.816, 6.58], [10.334, 9.829, 8.459], [5.356, 10.391, 7.749], [4.13, 4.898, 9.176], [1.809, 9.721, 6.836], [1.961, 8.766, 11.641], [5.469, 4.713, 12.898], [3.577, 0.885, 6.044], [9.6, 1.063, 10.391], [6.508, 4.22, 14.109], [8.915, 8.555, 12.342], [8.545, 7.534, 8.429], [7.806, 5.524, 22.559], [2.872, 3.946, 19.564], [2.554, 6.643, 22.856], [2.527, 6.746, 20.722], [8.404, 4.68, 19.742], [9.556, 1.391, 22.857], [9.62, 0.696, 16.989], [7.804, 8.05, 22.367], [8.927, 8.752, 15.631], [4.304, 4.059, 23.956], [4.296, 2.803, 22.373], [6.054, 8.015, 24.319], [2.554, 1.394, 22.857], [4.754, 9.238, 18.146], [6.056, 6.642, 22.851], [4.304, 9.308, 23.954], [2.557, 5.209, 24.386], [0.323, 9.748, 19.322], [4.003, 6.62, 18.54], [0.801, 8.049, 22.37], [5.392, 9.012, 16.138], [9.512, 0.693, 19.013], [4.323, 2.669, 20.213], [6.058, 5.207, 24.379], [0.802, 2.8, 22.374], [6.048, 6.811, 20.654], [6.163, 0.206, 18.978], [6.055, 1.392, 22.856], [9.555, 2.764, 24.327], [2.552, 8.016, 24.325], [6.054, -0.044, 24.382], [2.556, -0.042, 24.383], [4.304, 0.277, 22.563], [7.804, 2.8, 22.371], [7.954, 7.263, 18.549], [9.524, 5.962, 18.724], [7.579, 3.019, 20.291], [1.033, 2.978, 20.217], [1.014, 8.135, 20.27], [0.7, 1.932, 18.587], [2.734, 9.217, 20.072], [0.804, 9.305, 23.954], [7.805, 9.304, 23.952], [9.555, -0.046, 24.384], [5.818, 3.94, 19.918], [0.883, 7.047, 18.526], [2.51, 1.668, 20.73], [1.916, 5.124, 14.395], [0.52, 4.547, 19.018], [7.805, 0.275, 22.565], [4.296, 7.989, 20.075], [2.317, 5.561, 18.408], [9.554, 8.013, 24.322], [7.626, 8.111, 20.305], [2.051, 6.561, 13.079], [7.806, 4.058, 23.952], [6.068, 1.504, 20.768], [9.554, 5.207, 24.381], [4.604, 1.88, 14.726], [0.805, 4.056, 23.958], [5.211, 3.879, 16.72], [6.054, 2.767, 24.324], [8.097, 9.911, 19.578], [0.805, 0.273, 22.564], [0.807, 5.522, 22.565], [2.553, 2.767, 24.329], [9.557, 6.641, 22.852], [4.296, 8.052, 22.369], [9.603, 1.945, 20.681], [4.304, 5.526, 22.564], [4.513, 1.409, 18.69], [5.868, 9.297, 20.397], [6.151, 9.597, 14.393], [2.14, 5.017, 16.49], [10.448, 3.154, 16.366], [7.184, 0.219, 13.591], [1.892, 2.187, 11.045], [9.588, 7.146, 20.661], [6.634, 7.464, 10.243], [2.494, 0.145, 18.067], [5.102, 3.508, 15.094], [1.999, 1.719, 16.069], [5.537, 6.259, 12.448], [8.014, 1.075, 14.907], [8.023, 2.82, 11.428], [8.92, 5.117, 17.036], [6.031, 7.19, 16.102], [7.702, 1.826, 18.705], [10.362, 7.962, 12.846], [6.188, 5.572, 18.071], [8.412, 10.304, 16.09], [3.07, 0.996, 14.897], [8.364, 6.551, 14.918], [3.542, 9.98, 15.693]]}, "run_times": ["melt and quench of 2 cells with the learned potential PET-MAD, 64 runs (166 atoms): 2,563 to 6,130 s each on 4 vCPUs (AMD EPYC, Intel Xeon).", "r²SCAN relaxation, 128 runs (166 atoms): 280 to 3,673 s each on 16 vCPUs (AMD EPYC, Intel Xeon).", "HSE06 single point, 4 runs (166 atoms): 729 to 1,142 s each on 16 vCPUs (AMD EPYC)."]}